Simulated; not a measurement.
{"material": "amorphous Ga₂O₃ on Si", "family": "amorphous insulators on silicon, germanium and other cubic channels", "design": {"channel": "Si", "host": "Ga", "guest": null, "share": 0.4, "nitrogen": 0}, "what": "band alignment of amorphous Ga₂O₃ and Si(001), as the mean of 10 stacks", "method": "A stack is periodic, with two abrupt interfaces on Si(001), and has no native oxide, interlayer, hydrogen or fixed charge. The insulator has just enough extra anions to take the electrons of the faces' cut bonds. The insulator was melted and quenched between the faces by the learned potential PET-MAD, with every mass set to 25 u, under restraints that keep the channel whole, its back bonds free of anions, the anions apart and the film unpolarised. Then r²SCAN relaxed it for up to about eight steps at one k-point, with the channel's inner planes held, and lined up the two sides by the potentials at their atoms. The insulator's edges are medians over 6 cells of the glass alone, which PET-MAD quenched and r²SCAN relaxed. They are from PBE0 with 1/ε∞ of exact exchange, in one snapshot of PET-MAD's zero-point and 300 K vibrations. The channel's edges are HSE06's at r²SCAN's lattice, with the valence edge raised as spin–orbit coupling raises r²SCAN's. The code is our DFT code, but for the channel's lattice and spin–orbit shift and the glass's ε∞, which are VASP's. The optical permittivity is from r²SCAN in VASP.", "check_against_measurements": {"summary": "This method failed its check, against internal photoemission from one group on 12 channels and photoemission from seven groups on silicon. Between channels, a change in the insulator's conduction edge over the channel's valence edge was 0.68 eV off (root mean square), where 0.5 was allowed and predicting no change gives 0.70. A change of insulator was 0.69 eV off for electrons, against 0.64, and 0.87 for holes, against 0.92. Without silica, both were about twice as far off as predicting no change. Against internal photoemission, the conduction edges of insulators other than silica lay 0.5 eV too low on silicon, on average, and 0.5 eV too high on germanium. Barriers for holes were 0.7 eV too high on average, and Al₂O₃'s and HfO₂'s on silicon 0.9 to 2.3 eV too high. Nine of the alloy channels weren't compared, SiGe among them. The channel's gap, which the barrier for electrons subtracts, is unchecked, as are the density, the permittivity and the bonds.", "properties": {}}, "caveats": ["The potential feels no long-range field, and it sets where the ions near the interface end up, and so the interface's dipole. Melting eight pairs again in r²SCAN moved their mean barriers by up to 0.7 eV, and the standard errors leave that out.", "A stack has a gap if r²SCAN gives it over 0.3 eV at its one k-point. The others are averaged in, and the mean is unsound if they are the majority.", "By our own rule, a cell is partly crystallised if its cations' strongest Bragg peak is over half a perfect crystal's. Glassy ones have 0.15 to 0.4 of it, and some lie between.", "The hybrid's gaps of these glasses can miss those of real films by about 2 eV either way. Silica's is 9.9 eV against a measured 8.9 (Afanas'ev and Stesmans, 2000)."], "percent_of_stacks_with_a_gap": 0.0, "channel_gap_ev": 1.117, "values": {"electron_barrier_ev": null, "hole_barrier_ev": null, "insulator_gap_ev": 4.686, "density_g_cm3": 4.987, "optical_permittivity": 3.396}, "standard_errors_of_sampling": {"electron_barrier_ev": 0.071, "hole_barrier_ev": 0.042, "insulator_gap_ev": 0.081, "density_g_cm3": 0.094, "optical_permittivity": 0.054}, "standard_deviation_between_stacks_ev": 0.112, "with_the_glass_edges_from": {"r2scan": {"electron_barrier_ev": null, "hole_barrier_ev": null}, "hse06": {"electron_barrier_ev": null, "hole_barrier_ev": null}, "dielectric_dependent_pbe0_at_rest": {"electron_barrier_ev": null, "hole_barrier_ev": null}}, "partly_crystallised_but_counted_with_the_rest": {"stacks": "0 of 10", "cells_of_the_glass": "0 of 6"}, "definitions": "The barrier for holes is the channel's valence edge less the insulator's, and that for electrons is the insulator's conduction edge less the channel's. By our own rule, the glass's valence edge passes over one filled level for every 20 anions, which in oxides usually puts it 0.2 to 0.7 eV under the highest, and with nitrogen can put it further. Its conduction edge passes over up to as many empty levels that are spread over fewer than ten atoms.", "notes_on_the_results": {"why_null": "Most of this design's stacks have no gap, so charge can cross their interfaces and pin the line-up. The mean barriers are left null, as are those of each stack with no gap."}, "run_times": ["r²SCAN and HSE06 on the channel's crystal in our DFT code (8 atoms): 26 s on 16 vCPUs (Intel Xeon).", "melt, quench and vibrations of the glass with PET-MAD, 6 runs (125 atoms): 2,142 to 2,286 s each on 4 vCPUs (AMD EPYC).", "r²SCAN relaxation of the glass in our DFT code, 6 runs (125 atoms): 135 to 645 s each on 16 vCPUs (AMD EPYC, Intel Xeon).", "levels of the glass in our DFT code, once with HSE06 and twice with dielectric-dependent PBE0, 6 runs (125 atoms): 434 to 827 s each on 16 vCPUs (AMD EPYC).", "melt and quench of the insulator on the channel with PET-MAD, 10 runs (239 atoms): 600 to 1,430 s each on 16 vCPUs (AMD EPYC, Intel Xeon).", "r²SCAN relaxation of the stack in our DFT code, 10 runs (239 atoms): 125 to 309 s each on 16 vCPUs (AMD EPYC, Intel Xeon)."]}